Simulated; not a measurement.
{"formula": "ZrNbO4", "space_group": "I4_1md", "property": "relaxed structure and formation energy", "method": {"name": "r²SCAN", "program": "dft", "known_error": "On oxides and halides in our tests, it missed measured formation enthalpies by 0.07 eV per atom and volumes by 1% on average. Its competing phases and elements may have used any of our builds. Put on one zero, their energies agreed within 0.13 meV per atom in nine of ten, but about one magnetic run in fifty ended in another state."}, "notes": ["A learned potential took the relaxation's first steps, and DFT finished it. No distortion of lower symmetry was looked for, except any that an order of spins or orbitals brings, so the crystal may be unstable against one.", "The hull is built from a list of measured and predicted phases of these elements, in the same method. Most of those were relaxed by a learned potential and then loosely by DFT, which in a few left the potential's cell as it was.", "In our tests the cohesive energies of 22 transition metals missed by 0.4 eV per atom on average, and a compound carries its elements' errors in proportion.", "The states at the Fermi level are averaged over about 0.1 eV.", "A label such as O1 counts that element's sites, in the structure's order.", "The formation energy is relative to ω-Zr (lower in r²SCAN than its usual form), bcc Nb and O₂ molecules.", "Without a U, r²SCAN can turn an insulating oxide or halide with moments into a metal.", "r²SCAN can give a metal moments that are too large, or that the real one lacks, and can choose the wrong order."], "values": {"formation_energy_eV_per_atom": -3.172, "energy_above_hull_meV_per_atom": 95, "cohesive_energy_eV_per_atom": 7.09, "band_gap_eV": 0.0, "states_at_fermi_level_per_eV_per_atom": 0.35, "unenhanced_sommerfeld_coefficient_mJ_per_K2_per_mol_of_atoms": 0.83, "density_g_per_cm3": 5.54, "volume_Å3_per_atom": 12.4, "magnetic_order": "ferromagnetic", "kind_of_order_is_decided_in_this_method": true, "net_moment_μB_per_formula_unit": 1.0, "dimensions_of_bonding": 3, "is_polar": true, "nearest_neighbours_Å": {"Nb–O": 2.02, "Zr–O": 2.07}, "neighbours": {"Zr": "6 O (2 at 2.07, 2 at 2.09 and 2 at 2.18 Å) [ZrO₆ octahedron, angles 78 to 101°]", "Nb": "6 O (2 at 2.02, 2 at 2.05 and 2 at 2.09 Å) [NbO₆ octahedron, angles 79 to 98°]", "O1": "2 Nb at 2.02 and 2.05 Å and 1 Zr at 2.18 Å", "O2": "2 Zr at 2.07 and 2.09 Å and 1 Nb at 2.09 Å"}, "shortest_distances_of_other_pairs_Å": {"Zr–Nb": 3.17, "Zr–Zr": 3.77, "Nb–Nb": 3.77}, "lowest_mixture_of_other_formulas": [{"formula": "NbO2", "space_group": "I4_1/a", "share_of_atoms": 0.5, "formation_energy_eV_per_atom": -2.793, "structure_is_from": "the Materials Project"}, {"formula": "ZrO2", "space_group": "P2_1/c", "share_of_atoms": 0.5, "formation_energy_eV_per_atom": -3.742, "structure_is_from": "the Materials Project"}], "energy_above_that_mixture_meV_per_atom": 95}, "structure": {"cell": {"a": 6.839, "c": 6.364}, "sites": [["Zr", "4a", 0, 0, 0], ["Nb", "4a", 0, 0, 0.4985], ["O", "8b", 0, 0.2996, 0.5155], ["O", "8b", 0, 0.305, 0.0009]], "relaxed_in": "r²SCAN", "before_relaxation": {"source": "a calculated one from the Alexandria database", "space_group": "I4_1md", "cell": {"a": 6.943, "c": 6.411}, "sites": [["Zr", "4a", 0, 0, 0], ["Nb", "4a", 0, 0, 0.4984], ["O", "8b", 0, 0.299, 0.5161], ["O", "8b", 0, 0.3045, 0.0015]]}}, "notes_on_the_results": {"notes": ["Through its 6 O, Zr shares edges with 2 Nb, and corners with 4 Zr (Zr–O–Zr 130°) and 4 Nb. Through its 6 O, Nb shares edges with 2 Zr, and corners with 4 Zr and 4 Nb (Nb–O–Nb 136°).", "Another structure of this formula, one from the Materials Project in space group C2/c, lies 15 meV per atom below the crystal. That structure has a formation energy of −3.187 eV per atom and 11.3 Å³ per atom, and is listed with 12 atoms in its primitive cell. On its own mesh of k-points, that structure's gap is 0.3 eV in r²SCAN (a full calculation may find another magnetic order, and a gap that differs by about 1 eV)."]}, "run_times": {"relaxation_and_ground_state": ["The learned potential PET-MAD, first guess at the structure, which DFT may not use (12 atoms): 16 s on 4 vCPUs (AMD EPYC).", "r²SCAN single point, 5 runs (12 atoms): from 11 s (4×4×4 k-mesh, spin-polarised) to 15 s (192 k-points, spin-polarised, light settings) on 4 vCPUs (AMD EPYC), summing to 63 s.", "r²SCAN single point, 8 runs (spin-polarised): from 10 s (12 atoms, 576 k-points) to 66 s (48 atoms, 144 k-points) on 16 vCPUs (AMD EPYC), summing to 3.7 min.", "r²SCAN relaxation, 3 runs (spin-polarised): from 13 s (12 atoms, 256 k-points, 6 steps) to 4.0 min (48 atoms, 64 k-points, 12 steps) on 16 vCPUs (AMD EPYC), summing to 5.3 min.", "r²SCAN single point, 2 runs (12 atoms, 192 k-points, spin-polarised, light settings): 2.5 min each on 4 vCPUs (AMD EPYC).", "r²SCAN single point, 2 runs (24 atoms, 108 k-points, spin-polarised, light settings): 34 to 38 s each on 16 vCPUs (AMD EPYC).", "r²SCAN single point with band energies, 3 runs (12 atoms, 576 k-points, spin-polarised): from 10 s (bands at 15 k-points) to 19 s (bands at 149 k-points) on 16 vCPUs (AMD EPYC), summing to 40 s.", "Together these used 3.3 vCPU-hours."]}}